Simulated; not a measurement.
{"formula": "Bi4Si3O12", "space_group": "I-43d", "property": "relaxed structure and formation energy", "method": {"name": "r²SCAN", "program": "dft", "known_error": "On oxides and halides in our tests, it missed measured formation enthalpies by 0.07 eV per atom and volumes by 1% on average. Its competing phases and elements may have used one too. Put on one zero, their energies agreed within 0.13 meV per atom in nine of ten, but about one magnetic run in fifty ended in another state."}, "notes": ["A learned potential took the relaxation's first steps, and DFT finished it. No distortion of lower symmetry was looked for, except any that an order of spins or orbitals brings, so the crystal may be unstable against one.", "The values with spin–orbit coupling rest on a further run, with no atom moved. All the others leave it out. In our tests on four compounds of Pb, formation energies lay 0.12 eV per atom below measured enthalpies on average without the coupling, and 0.03 below with it.", "The hull is built from a list of measured and predicted phases of these elements, in the same method. Most of those were relaxed by a learned potential and then loosely by DFT, which in a few left the potential's cell as it was.", "Without spin–orbit coupling, which lowers free atoms of Tl, Pb, Bi and Po, the cohesive energy is too high.", "The formation energy is relative to rhombohedral Bi, diamond Si and O₂ molecules.", "Our list of phases has no other structure of this formula, so none was compared.", "With spin–orbit coupling a gap in r²SCAN is usually too narrow, so it needn't be nearer the real one than the gap without."], "caution": "Some of these results are doubtful; see the notes after them.", "values": {"formation_energy_eV_per_atom": -2.179, "energy_above_hull_meV_per_atom": 0, "cohesive_energy_eV_per_atom": 5.19, "band_gap_eV": 4.57, "gap_is_direct": false, "least_direct_gap_eV": 4.63, "density_g_per_cm3": 6.74, "volume_Å3_per_atom": 14.43, "magnetic_order": "none", "formation_energy_with_spin_orbit_eV_per_atom": -2.073, "band_gap_with_spin_orbit_eV": 3.97, "least_direct_gap_with_spin_orbit_eV": 4.02, "dimensions_of_bonding": 3, "is_polar": false, "nearest_neighbours_Å": {"Si–O": 1.63, "Bi–O": 2.18}, "neighbours": {"Bi": "6 O (3 at 2.18 and 3 at 2.60 Å)", "Si": "4 O at 1.63 Å [SiO₄ tetrahedron]", "O": "1 Si at 1.63 Å and 2 Bi at 2.18 and 2.60 Å"}, "shortest_distances_of_other_pairs_Å": {"Bi–Si": 3.56, "Bi–Bi": 3.84}, "lowest_mixture_of_other_formulas": [{"formula": "Bi2SiO5", "space_group": "Cmc2_1", "share_of_atoms": 0.632, "formation_energy_eV_per_atom": -1.985, "structure_is_from": "the Materials Project"}, {"formula": "Bi2Si3O9", "space_group": "P6_3/m", "share_of_atoms": 0.368, "formation_energy_eV_per_atom": -2.447, "structure_is_from": "the Materials Project"}], "energy_above_that_mixture_meV_per_atom": -24}, "measured": ["Measured at an unlisted temperature: a = 10.287 Å (Zeitschrift für Kristallographie 212, 48, 1997; COD 9011510). The relaxed volume is 0.7% larger. In the measured cell, the relaxed fractional coordinates put every atom within 0.02 Å of its measured place.", "The measured optical gap is 4.35 eV, at an unstated temperature, from the absorption edge in transmission, on a single crystal, taken here to be of the form with space group I-43d (Xiao et al., Acta Physica Polonica A, 2015).", "The measured heat capacity is 18.67 J/(K·mol of atoms), at 298 K (Shen et al., Chinese Physics Letters, 2012).", "The measured mean linear thermal expansion is 7.07 × 10⁻⁶/K, a mean over that range, from 300 to 1,173 K, on a single crystal (Shen et al., Chinese Physics Letters, 2012).", "The measured thermal conductivity of the lattice is 3.29 W/(m K), at 298 K, on a single crystal (Shen et al., Chinese Physics Letters, 2012).", "The measured static permittivity is 13.7, at room temperature, by dielectric measurements at varied frequency, on a single crystal (Sirdeshmukh and Reddy, Bulletin of Materials Science, 1980).", "The measured refractive index is 2.05, for visible light (assessed by Fleischer et al., U.S. Geological Survey Bulletin 1627, 1984).", "Measured: density 6.6 g/cm³ (eulytite, 298 K).", "Measured: density 6.6 g/cm³ (eulytite, 298 K, specific gravity).", "Measured: volume 14.38 Å³/atom (diffraction).", "Measured: volume 14.28 Å³/atom (diffraction)."], "structure": {"cell": {"a": 10.312}, "sites": [["Bi", "16c", 0.0839, 0.0839, 0.0839], ["Si", "12a", 0.375, 0, 0.25], ["O", "48e", 0.0379, 0.1178, 0.6904]], "relaxed_in": "r²SCAN", "before_relaxation": {"source": "a measured one from the Crystallography Open Database", "space_group": "I-43d", "cell": {"a": 10.287}, "sites": [["Bi", "16c", 0.0849, 0.0849, 0.0849], ["Si", "12a", 0.375, 0, 0.25], ["O", "48e", 0.0389, 0.119, 0.691]]}}, "notes_on_the_results": {"notes": ["Through its 6 O, Bi shares edges with 3 Bi, and corners with 6 Si. Through its 4 O, Si shares corners with 8 Bi.", "The relaxed crystal is itself among the listed phases, one from the Materials Project, and the Materials Project or the COD lists a sample in its space group.", "No moments survive from a start with parallel spins.", "The band gap is indirect, from H to a point near k = (0.53, 0, 0). At their nearest, the two edges' k-points lie 0.28 Å⁻¹ apart. The least direct gap lies at a point near k = (0.81, 0, 0). Here k is in the reciprocal axes of the conventional cell.", "Its band edges weren't searched for again with spin–orbit coupling, so its gap with that may be too wide.", "Without spin–orbit coupling, a wide gap in r²SCAN of an oxide of Bi is typically within about 10% of the measured edge of absorption."]}, "run_times": {"relaxation_and_ground_state": ["The learned potential PET-MAD, first guess at the structure, which DFT may not use (38 atoms): 10 s on 4 vCPUs (AMD EPYC).", "r²SCAN single point, 2 runs (38 atoms, 3×3×3 k-mesh): 12 s and 58 s (spin-polarised) on 4 vCPUs.", "r²SCAN single point (38 atoms, 5×5×5 k-mesh): 25 s on 16 vCPUs (Intel Xeon).", "r²SCAN relaxation (38 atoms, 3×3×3 k-mesh, 6 steps): 14 s on 16 vCPUs (AMD EPYC).", "r²SCAN single point with band energies, 4 runs (38 atoms, 3×3×3 k-mesh): from 14 s to 20 s (both of those: bands at 22 k-points) on 16 vCPUs (AMD EPYC), summing to 68 s.", "r²SCAN+SOC single point with band energies, 2 runs (38 atoms, 3×3×3 k-mesh, bands at 10 k-points): 28 to 35 s each on 16 vCPUs (AMD EPYC).", "Together these used 51 vCPU-minutes."]}}